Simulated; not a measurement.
{"formula": "TlMnSnCl5", "space_group": "C2/c", "property": "magnetic ordering temperature, exchange couplings and magnons", "method": {"name": "r²SCAN+U+rVV10 (U = 1.7 eV on Mn) fit to collinear orders' energies, with a classical Monte Carlo", "program": "The DFT code and UppASD 6.0.2", "known_error": "On oxides and fluorides with a U it was mostly too low, and came within a quarter of the measured ordering temperature for 7 of 9 in our first test but only 1 of 11 in a second, where it gave 0.1 to 2 times the measured one, and it was far too high for a ferromagnetic iodide."}, "notes": ["The couplings are from the energies of collinear orders, with the relaxed crystal held. 15 runs were made, in cells of up to 32 atoms. The k-meshes have 12 to 27 points.", "The Curie–Weiss temperature is much rougher than an ordering temperature, and can have the wrong sign where couplings compete.", "A coupling's neighbours are the number of such pairs that an atom of its first site has, on average.", "With the same couplings, quantum spins S would have mean-field and Curie–Weiss temperatures (S + 1)/S times as large as these classical ones.", "With a U the couplings and magnons may still be too strong. Classical spins order too low, which can hide that in the temperature.", "The values leave out spin–orbit coupling.", "The remaining notes are on the crystal's structure and ground state.", "In our tests on five chlorides and bromides, the gap in r²SCAN with a U was up to 1.5 eV too narrow.", "With spin–orbit coupling a gap in r²SCAN+U+rVV10 is usually too narrow, so it needn't be nearer the real one than the gap without.", "r²SCAN+U+rVV10 can choose the wrong magnetic order, or give one to a crystal that really has none."], "caution": "Some of these results are doubtful; see the notes after them.", "structure": {"cell": {"a": 8.865, "b": 12.291, "c": 9.603, "beta": 112.49}, "sites": [["Tl", "4e", 0, 0.3531, 0.25], ["Mn", "4e", 0, 0.6813, 0.25], ["Sn", "4a", 0, 0, 0], ["Cl", "4e", 0, 0.1052, 0.25], ["Cl", "8f", 0.1281, 0.209, 0.6248], ["Cl", "8f", 0.1744, 0.4279, 0.9532]], "relaxed_in": "r²SCAN+U+rVV10 (U = 1.7 eV on Mn)", "starting_structure": "a calculated one from the Alexandria database"}, "values": {"neel_temperature_K": 2.1, "mean_field_temperature_K": 4.2, "curie_weiss_temperature_K": -5.4, "model_keeps_the_order": true, "magnon_bandwidth_meV": 0.5, "mean_spins_with_what_they_induce_μB": {"Mn": 5.0}, "chief_couplings": [{"pair": "Mn–Mn", "distance_Å": 5.41, "neighbours": 2, "spins": "opposed", "J_meV": -0.12}, {"pair": "Mn–Mn", "distance_Å": 6.55, "neighbours": 2, "spins": "opposed", "J_meV": -0.02}, {"pair": "Mn–Mn", "distance_Å": 7.58, "neighbours": 4, "spins": "parallel", "J_meV": -0.03}, {"pair": "Mn–Mn", "distance_Å": 7.86, "neighbours": 2, "spins": "opposed", "J_meV": -0.03}, {"pair": "Mn–Mn", "distance_Å": 8.86, "neighbours": 2, "spins": "parallel", "J_meV": -0.01}, {"pair": "Mn–Mn", "distance_Å": 9.19, "neighbours": 2, "spins": "opposed", "J_meV": -0.45}]}, "ground_state": {"method": "r²SCAN+U+rVV10", "program": "dft", "energy_above_hull_meV_per_atom": 92, "magnetic_order": "antiferromagnetic"}, "notes_on_the_results": {"notes": ["They are fitted to E = −Σ J e·e over pairs of unit vectors, so a positive J favours parallel spins. There are 6 couplings, out to 9.2 Å, which take in those of longer bonds. The fit misses the energies by 0.00 meV per spin, where those energies span 1.2 meV per spin.", "All of one atom's couplings add up to: Mn +1.10 meV. In such a sum each counts as positive where it favours this order. In the model, parallel spins lie 1.2 meV per spin above this order, with the structure held.", "In the model this order is stable against every small turn, so no spiral, canting or other order lies lower.", "The order's stiffness depends on distant couplings, which stand in for all longer ones, so the Monte Carlo's figure is rough.", "The magnons are from linear spin-wave theory without anisotropy, and long waves travel at 0.35 km/s in the fastest direction and 0.07 in the slowest. But the long waves depend too much on distant couplings for that to be given as a value."]}, "run_times": {"this_property": ["r²SCAN+U+rVV10 single point, 15 runs (spin-polarised): from 5 s (16 atoms, 3×3×3 k-mesh) to 52 s (32 atoms, 12 k-points) on 16 vCPUs, summing to 4.6 min.", "UppASD, classical Heisenberg Monte Carlo temperature scan with the model's ground state and spin waves (2 spins and 14 couplings per cell, supercells of some thousands of spins): 18 s on 16 vCPUs (AMD EPYC).", "Together these used 78 vCPU-minutes."]}}